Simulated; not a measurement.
{"formula": "Ba3TeO6", "space_group": "R-3", "property": "lattice thermal conductivity", "of": {"temperature_K": 600}, "method": {"name": "the phonons' Boltzmann equation by relaxation times, with three-phonon and isotope scattering, and wave-like tunnelling between branches, on forces from r²SCAN", "program": "The DFT code and phono3py 4.13, with our own scripts for the force constants", "known_error": "In our tests near 300 K, some in PBEsol, crystals that were too anharmonic for this method or had imaginary modes came out at 0.3 to 4 times the measured value."}, "notes": ["The crystal is taken as perfectly ordered, and any mixing of its elements on one kind of site, as in a solid solution, would usually lower the conductivity, and greatly if their masses differ widely.", "An element's sites are numbered in the order in which the structure lists them.", "Wavevectors q are in the reciprocal axes of the conventional cell.", "The values leave out spin–orbit coupling.", "The remaining notes are on the crystal's structure and ground state.", "The gap in r²SCAN is typically 20 to 30% too narrow, by our tests."], "caution": "Some of these results are doubtful; see the notes after them.", "structure": {"cell": {"a": 6.321, "c": 14.812}, "sites": [["Ba", "3a", 0, 0, 0], ["Ba", "6c", 0, 0, 0.2564], ["Te", "3b", 0, 0, 0.5], ["O", "18f", 0.0573, 0.454, 0.2425]], "relaxed_in": "r²SCAN", "starting_structure": "a calculated one, made by putting other elements into a structure from the Materials Project or the Crystallography Open Database and relaxing it with the learned potential PET-OMat"}, "values": {"conductivity_W_per_m_K": null}, "ground_state": {"method": "r²SCAN", "program": "dft", "energy_above_hull_meV_per_atom": 17, "magnetic_order": "none"}, "notes_on_the_results": {"notes": ["The conductivity isn't settled, since the fitted force constants give imaginary phonons, among them one of 6i cm⁻¹ at q = (1/2, 0, 1/2) (in the Brillouin zone of R-3), moving the atoms mostly perpendicular to c, with 69% of its kinetic energy on Ba (47% on Ba2 and 21% on Ba1) and 31% on O, which may be the fit's error or a real instability.", "With the imaginary modes simply left out, phono3py gives 0.73 W/(m K) at 600 K, as a mean over directions, with principal values from 0.64 to 0.77. That is by relaxation times and tunnelling, and without four-phonon scattering. It may be far off, and counts as no value. In our test in DFT, five real crystals with modes of up to 110i cm⁻¹ came out at 0.3 to 1.9 times their measured conductivities.", "Its harmonic spectrum, by frozen waves, leaves it unsettled whether any mode is imaginary. The lowest came out at 8i cm⁻¹ at q = (1/2, 0, 1/2).", "The remaining notes are on the crystal's structure and ground state.", "The crystal lies 17 meV per atom above another structure of this formula, one built by analogy with a form of Sr₃TeO₆, in space group P-1."]}, "run_times": {"this_property": ["Drawing of randomly displaced supercells: 1 s on 4 vCPUs (Intel Xeon).", "r²SCAN single point, 130 runs: from 11 s (30 atoms, 4 k-points) to 27 s (40 atoms, 2×2×2 k-mesh) on 4 vCPUs (Intel Xeon), summing to 41 min.", "r²SCAN single point, 16 runs (50 atoms): from 5 s to 13 s (both of those: 2×2×2 k-mesh) on 16 vCPUs, summing to 1.9 min.", "r²SCAN DFPT permittivity and Born charges with their ground state (10 atoms, 4×4×4 k-mesh, further k-points of its own for the field's response): 9 s on 16 vCPUs (AMD EPYC).", "phono3py, harmonic phonons, after a fit of force constants to given forces (10 atoms, 1,215 q-points): 43 s on 16 vCPUs (Intel Xeon).", "phono3py, phonon Boltzmann transport by relaxation times with three-phonon scattering, after a fit of force constants to given forces (10 atoms, 1,215 q-points): 3.3 min on 16 vCPUs (Intel Xeon).", "Together these used 4.4 vCPU-hours."]}}